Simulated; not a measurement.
{"formula": "Ba2TiO4", "space_group": "P2_1/c", "property": "point defect", "of": {"defect": "O vacancy", "site": ["O", "4e", 0.3336, 0.2397, 0.8116]}, "method": {"name": "r²SCAN supercell at one k-point, searched from several starting structures in PBEsol, corrected for its size, and set against HSE06's band edges, with the energies of the states that are stable or nearly so from a larger supercell of 112 atoms", "program": "VASP 6.6.1, with our DFT code for the band edges and the permittivity, and pydefect 0.10.1 for the correction", "known_error": "Seven anion vacancies' levels were 0.6 eV from measured ones on average; formation energies were 0.5 eV off for Schottky and Frenkel pairs, nearly all in halides, and a like calculation of neutral oxygen vacancies was 0.8 eV off; those tests had no larger supercell."}, "notes": ["The remaining notes are on the crystal's structure and ground state.", "In a wide-gap oxide of Ti, V, Nb, Ta, Mo or W, the gap in r²SCAN is typically 0 to 15% below the measured edge of absorption, by our tests."], "caution": "Some of these results are doubtful; see the notes after them.", "structure": {"cell": {"a": 6.148, "b": 7.682, "c": 11.873, "beta": 117.45}, "sites": [["Ba", "4e", 0.0251, -0.0011, 0.3007], ["Ba", "4e", 0.3069, 0.1594, 0.0743], ["Ti", "4e", 0.3434, 0.72, 0.0828], ["O", "4e", 0.1424, 0.6755, 0.6375], ["O", "4e", 0.2591, 0.6813, 0.4281], ["O", "4e", 0.2791, 0.0091, 0.5655], ["O", "4e", 0.3336, 0.2397, 0.8116]], "relaxed_in": "r²SCAN", "starting_structure": "a measured one from the Crystallography Open Database"}, "values": {"host_band_gap_eV": 5.74, "stable_charges": [2, 1, 0, -1], "further_charges_may_be_stable": true, "transition_levels": [{"charges": "+2/+1", "above_valence_band_eV": 3.44, "below_conduction_band_eV": 2.3}, {"charges": "+1/0", "above_valence_band_eV": 3.92, "below_conduction_band_eV": 1.81}, {"charges": "0/-1", "above_valence_band_eV": 5.3, "below_conduction_band_eV": 0.44}], "formation_energy_with_fermi_level_at_valence_band_top_eV": {"+2": -6.71, "+1": -3.27, "0": 0.65, "-1": 5.95}, "formation_energy_with_fermi_level_in_mid_gap_eV": -0.97, "growth_for_these_energies": {"favours_the_defect": "most", "chemical_potentials_from_elements_at_0_K_eV": {"O": -5.72}, "in_equilibrium_with": ["elemental Ba", "solid Ti₃O from the Materials Project"]}, "opposite_growth": {"chemical_potentials_from_elements_at_0_K_eV": {"O": -1.1}, "in_equilibrium_with": ["O₂ gas at 1000 K and 1 bar"], "adds_to_formation_energy_eV": 4.62}, "unpaired_electrons": {"+2": 0, "+1": 1, "0": 0, "-1": 1}, "capture_of_a_carrier": {"charge_before": 1, "captures": "hole", "zero_phonon_line_eV": 3.43, "relaxation_energy_eV": 1.93, "mean_phonon_energy_meV": 29, "huang_rhys_factor": 65.9, "classical_barrier_to_nonradiative_capture_eV": 0.29, "emission_peak_if_radiative_eV": 1.5, "emission_width_at_300_K_eV": 0.78}}, "ground_state": {"method": "r²SCAN", "program": "our DFT code", "energy_above_hull_meV_per_atom": 0, "magnetic_order": "none"}, "notes_on_the_results": {"notes": ["Charges from +2 to −2 were calculated, in a supercell of 56 atoms whose images lie 9.8 Å apart. There, at one mean-value k-point, away from Γ, VASP relaxed 40 defect structures with PBEsol, and then, with r²SCAN, the best at each charge that the defect held. A relaxation stops, often at its first step in the second functional, once it is predicted to gain under 4 meV more in the first or 8 meV in the second, and that gain is counted. One that runs out of steps may have up to 50 meV left. The size correction (after Kumagai and Oba) uses a static permittivity of 13.0 to 16.5 by axis. Each of three sites of O had its own search through the charges. The numbers here are for the site O4, on which the defect costs least in r²SCAN, to within 0.1 eV, in mid-gap. Of the four sites that O has, only three were calculated.", "Aligned by the mean electrostatic potential, HSE06's valence-band top lies 0.70 eV below r²SCAN's, and its conduction-band bottom 0.29 eV above r²SCAN's, whose gap is 4.75 eV with the supercell's settings. Unless it is said below, a deep level stays put while those edges move, so its depth changes by that edge's shift.", "With r²SCAN, VASP also relaxed the states that are stable or nearly so in a larger supercell, of 112 atoms whose images lie 13.1 Å apart, and corrected them likewise. That changed their energies by −0.03 eV at +2, −0.02 eV at +1, +0.01 eV at 0, +0.04 eV at −1 and +0.09 eV at −2. The results include those changes, while the structures, the relaxation that follows a capture and any other state's energy are the first cell's. Counting from the valence-band top, the first cell alone gave (+2/+1) at 3.42 eV; (+1/0) at 3.90 eV; (0/−1) at 5.27 eV; (−1/−2) at 5.59 eV. Not all of that is settled.", "It isn't clear whether one of its orbitals shifts with a band edge from r²SCAN to HSE06, which leaves its level (−1/−2) unsettled.", "At a charge of +2, one O atom nearby moves 3.1 Å, into the empty site (so that the vacancy is then on that atom's site), and then has 1 Ti at 1.84 Å and 2 Ba at 2.71 Å. At a charge of +1, with one unpaired electron and 75% of the atoms' spin on one Ti, one O atom nearby moves 3.1 Å, into the empty site (so that the vacancy is then on that atom's site), and then has 1 Ti at 1.84 Å and 1 Ba at 2.71 Å. At a charge of 0, one O atom nearby moves 3.2 Å, into the empty site (so that the vacancy is then on that atom's site), and then has 1 Ti at 1.83 Å and 1 Ba at 2.73 Å. At a charge of −1, with one unpaired electron and 69% of the atoms' spin on one Ti, one O atom nearby moves 3.3 Å, into the empty site (so that the vacancy is then on that atom's site), and then has 1 Ti at 1.83 Å and 1 Ba at 2.71 Å. At a charge of −2, one O atom nearby moves 3.3 Å, into the empty site (so that the vacancy is then on that atom's site), and then has 1 Ti at 1.83 Å.", "At a charge of +1 the defect can capture a hole from the valence-band top, which frees 3.43 eV. The atoms then move, by 11.2 amu^½ Å in mass-weighted distance, and give 1.93 eV to phonons, so the emission peaks at 1.50 eV. Of that relaxation, 0.32 eV is the correction for the cell's size, mostly for the ions' polarisation beyond it. The motion and its forces are only those within the cell. By the forces that set off that motion, the phonons' mean energy is 29 meV, and so the Huang–Rhys factor is 66. That makes the band 0.56 eV wide at half its height in the cold, and 0.78 eV at 300 K. The two states' parabolas cross 0.29 eV up, which is the classical barrier to capture without light. Any error in HSE06's gap passes into these energies. Stiff modes rule the phonons' mean energy, so the Huang–Rhys factor is a lower bound. The hole is taken from its band's edge, though by this method it first traps itself in this crystal, by 0.72 eV, which would lower the zero-phonon line by as much. In our tests in GaN, this method's emission peaks were 0.15 to 0.9 eV too low.", "The levels on the other sites are only for information, and are from r²SCAN's energies in the first supercell, counted from HSE06's valence-band top. On O1 it costs 0.03 eV more in mid-gap, and has (+2/+1) at 3.38 eV; (+1/0) at 3.91 eV; (0/−1) at 5.34 eV; (−1/−2) at 5.73 eV. On O3 it costs 0.09 eV more in mid-gap, and has (+2/+1) at 3.36 eV; (+1/0) at 3.86 eV; (0/−1) at 5.32 eV; (−1/−2) at 5.68 eV.", "The energy at a charge of −2 turns on whether one of its orbitals shifts with a band edge from r²SCAN to HSE06, so neither that nor its levels are settled. Whether a charge more negative than −1 is stable isn't known, since that turns on an energy that this method can't give.", "These numbers aren't settled, and are only for information. With the Fermi level at the valence-band top, the formation energy came out at 11.60 eV at a charge of −2. Counted from the valence-band top, the runs put the level (−1/−2) at 5.65 eV.", "O₂ is taken as no richer than at 1000 K and 1 bar, and all else is at 0 K. With the Fermi level less than 3.35 eV above the valence-band top its energy is below zero, so it would form until it had pushed the Fermi level back.", "By this method, the last electron at a charge of −1 is bound hardly more deeply, if at all, than one that traps itself in the perfect crystal, which gains 0.67 eV with its self-interaction avoided. So it may belong or pass to the host, and that charge may not be stable. At a charge of +2, +1, 0, −1 and −2 the vacancy has moved from the site that is named to a neighbouring one, which may be of another kind. Only the nearest neighbours are listed, so longer bonds may be left out. An element's sites are numbered in the order in which the structure lists them. In such a compound of Ti, HSE06's gap may be too wide as well as too narrow, and the levels' depths err with it. The edges' error also passes into the formation energies of charged states, and of those with a shallow or localised carrier."]}, "run_times": {"this_property": ["Our DFT code, r²SCAN single point (28 atoms, 24 k-points): 14 s on 4 vCPUs (AMD EPYC).", "Our DFT code, HSE06 single point with band energies (28 atoms, 12 k-points, bands at 7 k-points): 4.8 min on 16 vCPUs (AMD EPYC).", "Our DFT code, r²SCAN single point with band energies (28 atoms, 40 k-points, bands at 4 k-points): 10 s on 16 vCPUs (AMD EPYC).", "Our DFT code, r²SCAN DFPT Γ-point phonons, permittivity and Born charges with their ground state (28 atoms, 24 k-points, further k-points of its own for the field's response): 1.8 min on 16 vCPUs (AMD EPYC).", "pydefect, finite-size charge corrections, 57 runs: 2 to 3 s each on 4 vCPUs, summing to 1.9 min.", "Its runs, timed or not, include those on the perfect crystal, and any on an element, but not those behind its hull of competing phases."]}}